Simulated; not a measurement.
{"material": "amorphous HfZnO₃ on 4H-SiC", "family": "amorphous insulators on GaN and silicon carbide", "design": {"channel": "4H-SiC", "host": "Hf", "guest": "Zn", "share": 0.5, "nitrogen": 0}, "what": "band alignment of amorphous HfZnO₃ on 4H-SiC(0001)", "method": "The line-up is the mean of 10 stacks in r²SCAN, and the insulator's edges are the median of 6 vibrating cells in dielectric-dependent PBE0. All were quenched with the learned potential PET-MAD. The channel's edges are HSE06's, with spin–orbit coupling. The code is our DFT code, but for the channel's lattice and spin–orbit shift and the permittivity, which are VASP's. The interfaces are abrupt, with no interlayer. A stack has a gap if r²SCAN gives it over 0.3 eV at its one k-point. The others are averaged in, and the barriers are unsound if they are the majority. The optical permittivity is from r²SCAN in VASP.", "check_against_measurements": {"summary": "Barriers for holes were compared with 18 photoemission values from three groups, mostly of simple oxides on GaN. A change of insulator within one group's values was 0.63 eV off, against 1.03 eV for predicting no change, but among the metal oxides alone it was hardly better than predicting no change. Barriers for electrons failed the same check (1.6 eV off, no better than no change), and oxynitrides, the interface's own dipole and the other properties are unchecked.", "properties": {"barrier for holes": {"bar": "missed, with an error in a change of 0.63 eV, where 0.5 was allowed and predicting no change gives 1.03", "least_change_taken_as_resolved": "0.65 eV"}}, "failed": {"barrier for electrons": "an error in a change of 1.63 eV, against a bar of 0.50 and 1.60 for predicting no change"}}, "known_limit": "Against 12 measured cases on GaN and SiC, ten of this method's conduction edges were within about 0.8 eV, as often high as low. MgO's was about 3 eV too low, and that of an oxide of Al and Ti 1.5 eV too high. So a change in the barrier for electrons between insulators was no better than predicting none.", "caveats": ["By our own rule, a cell is partly crystallised if its cations' strongest Bragg peak is over half a perfect crystal's. Glassy ones have 0.15 to 0.4 of it, and some lie between.", "The hybrid's gaps of these glasses can miss those of real films by about 2 eV either way. Silica's is 9.9 eV against a measured 8.9 (Afanas'ev and Stesmans, 2000), and MgO's barriers on GaN are 2.3 eV for holes and 0.1 for electrons, against a measured 1.2 and 2.8 (Supardan and colleagues, 2019)."], "against_photoemission": "This very pair wasn't compared. In the check's Al₂Hf₂O₇ on 4H-SiC, the insulator's conduction edge over the channel's valence edge is 0.24 eV below one group's measured value, and the barrier for holes is 1.01 eV above one group's measured value. In the check's HfO₂ on 4H-SiC, the insulator's conduction edge over the channel's valence edge is 0.23 eV above one group's measured value, and the barrier for holes is 0.57 eV above one group's measured value. This design may miss by another amount.", "percent_of_stacks_with_a_gap": 100.0, "channel_gap_ev": 3.137, "values": {"electron_barrier_ev": -0.106, "hole_barrier_ev": 1.979, "insulator_gap_ev": 5.01, "density_g_cm3": 7.639, "optical_permittivity": 3.989}, "standard_errors_of_sampling": {"electron_barrier_ev": 0.074, "hole_barrier_ev": 0.073, "insulator_gap_ev": 0.08, "density_g_cm3": 0.07, "optical_permittivity": 0.029}, "partly_crystallised_but_counted_with_the_rest": {"stacks": "0 of 10", "cells_of_the_glass": "0 of 6"}, "definitions": "The barrier for holes is the channel's valence edge less the insulator's, and that for electrons is the insulator's conduction edge less the channel's. By our own rule, the glass's valence edge passes over one filled level for every 20 anions, which in oxides usually puts it 0.2 to 0.7 eV under the highest, and with nitrogen can put it further. Its conduction edge passes over up to as many empty levels that are spread over fewer than ten atoms.", "run_times": ["r²SCAN and HSE06 on the channel's crystal in our DFT code (8 atoms): 8 s on 16 vCPUs (Intel Xeon).", "melt, quench and vibrations of the glass with PET-MAD, 6 runs (115 atoms): 2,592 to 3,859 s each on 4 vCPUs (AMD EPYC).", "r²SCAN relaxation of the glass in our DFT code, 6 runs (115 atoms): 152 to 586 s each on 16 vCPUs (AMD EPYC, Intel Xeon).", "levels of the glass in our DFT code, once with HSE06 and twice with dielectric-dependent PBE0, 6 runs (115 atoms): 566 to 1,072 s each on 16 vCPUs (AMD EPYC, Intel Xeon).", "melt and quench of the insulator on the channel with PET-MAD, 10 runs (285 atoms): 854 to 1,776 s each on 16 vCPUs (AMD EPYC, Intel Xeon).", "r²SCAN relaxation of the stack in our DFT code, 10 runs (381 atoms): 291 to 664 s each on 16 vCPUs (Intel Xeon)."]}